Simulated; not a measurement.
{"formula": "ZnAs2", "space_group": "P2_1/c", "property": "an insulator's gap by self-consistent GW, the same whatever the starting functional", "method": {"name": "QSGW, starting from the crystal as relaxed in r²SCAN", "program": "VASP 6.6.1; our DFT code", "as_run": ["QSGW, by VASP on top of our DFT code's G₀W₀, on the structure that r²SCAN relaxed in our DFT code, without spin–orbit coupling or phonons. Starting from HSE06, the levels and orbitals are iterated in both G and the screening."], "by_quantity": ["band gap, least direct gap: QSGW"], "in_general": "Quasiparticle self-consistent GW iterates the levels and orbitals until they reproduce themselves, so it doesn't depend on the starting functional. Its screening lacks the attraction between electrons and holes and is too weak, so its gaps were 0.55 eV wider than measured ones on average over 154 crystals (Großmann and colleagues, 2025). Spin–orbit coupling and phonons, which both narrow gaps, are left out. Our DFT code calculates the first step and VASP the further cycles. Our own scripts extrapolate the first step in plane waves and k-points, add the cycles' change, corrected for their coarse mesh, and interpolate onto denser bands."}, "notes": ["QSGW, by VASP on top of our DFT code's G₀W₀, on the structure that r²SCAN relaxed in our DFT code, without spin–orbit coupling or phonons. Starting from HSE06, the levels and orbitals are iterated in both G and the screening."], "structure": {"cell": {"a": 9.274, "b": 7.69, "c": 8.015, "beta": 102.48}, "sites": [["Zn", "4e", 0.0817, 0.2493, 0.3946], ["Zn", "4e", 0.3888, 0.6002, 0.2232], ["As", "4e", 0.067, 0.7442, 0.8924], ["As", "4e", 0.2377, 0.5127, 0.4329], ["As", "4e", 0.2434, 0.5082, 0.9364], ["As", "4e", 0.3852, 0.5759, 0.7194]], "relaxed_in": "r²SCAN", "starting_structure": "a measured one from the Crystallography Open Database"}, "values": {"band_gap_by_QSGW_in_eV": 1.22, "least_direct_gap_by_QSGW_in_eV": 1.22}, "notes_on_the_results": {"notes": ["Band gap by QSGW: 1.22 eV, direct, at Γ.", "Between the two edge states HSE06 gives a gap of 0.92 eV, one step of GW from it gives 1.18 and QSGW gives 1.22."], "on_the_method": {"caveats": ["The numerical error is about ±0.12 eV, its largest part from the last cycles' scatter."], "uncertainty_of_the_calculation": {"band gap": "0.12 eV"}}}, "run_times": {"this_calculation": ["Our DFT code, G₀W₀@HSE06 quasiparticle energies with their ground state (24 atoms, 6 k-points, 1,435 bands, 100 eV screening cutoff): 83 s on 16 vCPUs (AMD EPYC).", "Our DFT code, G₀W₀@HSE06 quasiparticle energies with their ground state (24 atoms, 12 k-points, 1,435 bands, 100 eV screening cutoff): 84 s on 60 vCPUs (Intel Xeon).", "Our DFT code, G₀W₀@r²SCAN quasiparticle energies with their ground state, 2 runs (24 atoms, 1 k-point): 16 s (1,435 bands, 100 eV screening cutoff) and 31 s (1,563 bands, 105 eV screening cutoff) on 4 vCPUs (AMD EPYC).", "Our DFT code, G₀W₀@r²SCAN quasiparticle energies with their ground state (24 atoms, 1 k-point, 2,886 bands, 165 eV screening cutoff): 38 s on 16 vCPUs (AMD EPYC).", "Our DFT code, G₀W₀@r²SCAN quasiparticle energies with their ground state (24 atoms, 1 k-point, 5,513 bands, 260 eV screening cutoff): 1.9 min on 60 vCPUs (AMD EPYC).", "Our DFT code, r²SCAN single point with band energies (24 atoms, 40 k-points, bands at 6 k-points): 16 s on 16 vCPUs (AMD EPYC)."]}}